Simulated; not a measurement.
{"formula": "Li5AgCl6", "space_group": "C2/m", "property": "refractive index and optical absorption", "method": {"name": "r²SCAN by independent particles, moved to HSE06's gap, without excitons, local fields, phonons or spin–orbit coupling", "program": "dft", "known_error": "In our tests on 54 crystals with direct gaps over 1.2 eV, it missed the refractive index measured below the gap by 3% on average, while Abbe numbers were about a quarter too high, and absorption near the edge was often only half the measured."}, "notes": ["The onsets rest on HSE06's gap, which is too narrow in such halides, and leave out excitons, which lower a real edge and so take back part of that error. In our tests on five, that gap lay from 1.5 eV under the measured edge of absorption to 0.3 above it.", "The remaining notes are on the crystal's structure and ground state.", "r²SCAN puts Cu's and Ag's filled d levels too high, so such a compound's gap is typically 1 to 2 eV too narrow, and can close."], "values": {"refractive_index_at_long_wavelengths": 1.75, "electronic_permittivity": 3.06, "refractive_index_at_589_nm": 1.77, "birefringence_at_long_wavelengths": 0.003, "birefringence_at_589_nm": 0.004, "abbe_number": 49, "onset_of_direct_absorption_at_1_per_μm_eV": 6.18, "onset_above_band_gap_eV": 0.94, "onset_of_direct_absorption_at_10_per_μm_eV": 7.05, "direct_absorption_at_589_nm_per_μm": 0, "efficiency_of_an_ideal_solar_cell_0.5_μm_thick_by_direct_absorption_percent": 0.0}, "structure": {"cell": {"a": 6.397, "b": 11.073, "c": 6.383, "beta": 109.64}, "sites": [["Li", "2a", 0, 0, 0], ["Li", "4g", 0, 0.3348, 0], ["Li", "4h", 0, 0.1684, 0.5], ["Ag", "2d", 0, 0.5, 0.5], ["Cl", "4i", 0.2393, 0, 0.7639], ["Cl", "8j", 0.2395, 0.1745, 0.2453]], "relaxed_in": "r²SCAN", "starting_structure": "a calculated one from the Alexandria database"}, "ground_state": {"method": "r²SCAN", "program": "dft", "energy_above_hull_meV_per_atom": 15, "magnetic_order": "none"}, "notes_on_the_results": {"notes": ["Every transition is moved up by 0.94 eV, which makes the least direct gap 5.50 eV, as in HSE06. The band gap in HSE06 is 5.24 eV, and without phonons nothing is absorbed between the two.", "The transition across r²SCAN's least direct gap, at Γ, is forbidden or nearly so: its Kane energy 2|p|²/m is under 0.01 eV. The first transition at that point whose mean Kane energy is 1 eV or more lies 1.27 eV higher.", "Direct absorption that is under 1 per μm, but can still matter in a thick piece, begins at the least direct gap of 5.50 eV.", "Some polarisation reaches 1 per μm at 5.92 eV, and at 6.22 eV all of them do, a spread of 0.29 eV. The first polarisation lies at 49° from c and the last at 38° from a, 22° apart. In between, the strongest absorption falls back to 1.0 per μm, at 6.09 eV.", "Up to 12 eV, the mean ε₂, smoothed by 0.1 eV, has peaks of 3.1 at 8.5 eV and 5.6 at 10.8 eV."]}, "run_times": {"this_property": ["HSE06 single point with band energies (12 atoms, 3×3×3 k-mesh, bands at 5 k-points): 12 s on 16 vCPUs (Intel Xeon).", "r²SCAN single point with independent-particle optics (12 atoms, 100 k-points, 81 bands, k·p interpolation between the k-points): 63 s on 4 vCPUs (Intel Xeon).", "r²SCAN single point with independent-particle optics (12 atoms, 100 k-points, 1 k-point for the optics, 26 empty bands): 18 s on 4 vCPUs (Intel Xeon).", "Together these used 8.6 vCPU-minutes."]}}